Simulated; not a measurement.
{"formula": "Ba2MgPt2", "space_group": "Immm", "property": "electric field gradients and quadrupole couplings", "method": {"name": "r²SCAN", "program": "dft", "known_error": "These runs use's own PAW data, which differ from the ground state's."}, "notes": ["The gradients are for atoms at rest. Vzz is the tensor's principal value of largest size. A coupling is the size of eQVzz/h, for the isotope's tabulated quadrupole moment Q (Stone, IAEA, INDC(NDS)-0833, 2021).", "Spin–orbit coupling is left out, which can move the gradients at and beside Pt. In our tests it moved some heavy elements' by next to nothing, and Bi's in Bi₂Se₃ by over half.", "We haven't compared a gradient at Pt with measurement, so the known error doesn't cover it."], "caution": "Some of these results are doubtful; see the notes after them.", "structure": {"cell": {"a": 4.536, "b": 6.123, "c": 9.893}, "sites": [["Ba", "4i", 0, 0, 0.3093], ["Mg", "2b", 0, 0.5, 0.5], ["Pt", "4g", 0, 0.2409, 0]], "relaxed_in": "r²SCAN", "starting_structure": "a calculated one from the Alexandria database"}, "values": {"sites": {"Ba": {"Vzz_1e21_V_per_m2": 8.99, "asymmetry": 0.75, "isotope": "137Ba", "quadrupole_coupling_size_MHz": 51.3, "highest_NQR_line_MHz": 28.0}, "Mg": {"Vzz_1e21_V_per_m2": 2.87, "asymmetry": 0.95, "isotope": "25Mg", "quadrupole_coupling_size_MHz": 13.8, "highest_NQR_line_MHz": 3.69}, "Pt": {"Vzz_1e21_V_per_m2": -23.4, "asymmetry": 0.8, "Vzz_axis": "along b (towards a neighbouring Pt)"}}}, "ground_state": {"method": "r²SCAN", "program": "dft", "energy_above_hull_meV_per_atom": 82, "magnetic_order": "none"}, "notes_on_the_results": {"notes": ["By Löwdin's projections in the DFT code, Pt's d orbitals hold 9.23 electrons, and dxy + dx²−y² − (dxz + dyz)/2 − dz² is +0.08, with z along the axis of Vzz. These counts move charge from anions to cations, so they compare only between sites with like neighbours, and to about 0.03 electron. A positive imbalance makes Vzz more positive, but uneven p orbitals, which aren't counted, often outweigh it.", "The gradient at Pt is what is left of large parts that cancel.", "At Ba and Mg, a coarser mesh of k-points may change the gradient by up to a quarter, or by 0.04 × 10²¹ V/m² where it is small.", "Where the asymmetry is near 1, Vzz's sign and axis say little."]}, "run_times": {"this_property": ["r²SCAN single point with electric field gradients (5 atoms, 3,240 k-points): 67 s on 4 vCPUs (Intel Xeon).", "r²SCAN single point with electric field gradients on a coarser k-mesh as a check (5 atoms, 1,536 k-points): 56 s on 4 vCPUs (Intel Xeon).", "r²SCAN single point (5 atoms, 768 k-points): 24 s on 4 vCPUs (AMD EPYC).", "Together these used 9.8 vCPU-minutes."]}}